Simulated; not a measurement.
{"formula": "Ba2YTaO6", "space_group": "Fm-3m", "property": "point defect", "of": {"defect": "F on O's site"}, "method": {"name": "r²SCAN supercell at one k-point, searched from several starting structures in PBEsol, corrected for its size, and set against HSE06's band edges", "program": "VASP 6.6.1, with our DFT code for the band edges and the permittivity, and pydefect 0.10.1 for the correction"}, "notes": ["Charges from +1 to −1 were calculated, in a supercell of 60 atoms whose images lie 10.4 Å apart. There, at one mean-value k-point, away from Γ, VASP relaxed nine defect structures with PBEsol, and then, with r²SCAN, the best at each charge that the defect held. A relaxation stops, often at its first step in the second functional, once it is predicted to gain under 4 meV more in the first or 8 meV in the second, and that gain is counted. One that runs out of steps may have up to 50 meV left. The size correction (after Kumagai and Oba) uses a static permittivity of 44.", "The band edges are HSE06's, by our DFT code, 5.0 eV apart. Aligned by the mean electrostatic potential, HSE06's valence-band top lies 0.72 eV below r²SCAN's, and its conduction-band bottom 0.28 eV above r²SCAN's, whose gap is 3.96 eV with the supercell's settings. These values leave out spin–orbit coupling, which narrows the ground state's gap by 0.07 eV. Unless it is said below, a deep level stays put while those edges move, so its depth changes by that edge's shift.", "Only the nearest neighbours are listed, so longer bonds may be left out.", "The remaining notes are on the crystal's structure and ground state.", "In a wide-gap oxide of Ti, V, Nb, Ta, Mo or W, the gap in r²SCAN is typically 0 to 15% below the measured edge of absorption, by our tests."], "caution": "Some of these results are doubtful; see the notes after them.", "structure": {"cell": {"a": 8.458}, "sites": [["Ba", "8c", 0.25, 0.25, 0.25], ["Y", "4a", 0, 0, 0], ["Ta", "4b", 0.5, 0.5, 0.5], ["O", "24e", 0.2643, 0, 0]], "relaxed_in": "r²SCAN", "starting_structure": "a calculated one from the Materials Project"}, "values": {"stable_charges": null, "transition_levels": null, "formation_energy_with_fermi_level_at_valence_band_top_eV": null, "formation_energy_with_fermi_level_in_mid_gap_eV": null}, "ground_state": {"method": "r²SCAN", "program": "our DFT code", "energy_above_hull_meV_per_atom": 0, "magnetic_order": "none"}, "notes_on_the_results": {"notes": ["The defect's levels aren't settled, since the perfect crystal itself gains by the distortion that the defect sets off.", "What follows is what came out all the same, and none of it is settled. Started from the distortion around one of the defect's states, the perfect supercell falls by 0.10 eV in PBEsol, and each state's energy may hold a gain of that kind. As the Fermi level rises through the gap, the defect's charge goes from +1 to 0. (+1/0) lies 4.63 eV above the valence-band top and 0.34 eV below the conduction-band bottom: its electron traps itself on a single Ta (one with 1 F and 5 O neighbours). That comes from the closed shell's own orbital, counted from the band edge, which avoids the self-interaction that spreads such a carrier. This level moves with that edge, so HSE06's shift is no part of its depth.", "At a charge of +1, it has 1 Ta at 2.22 Å, 1 Y at 2.27 Å and 2 Ba at 2.84 to 2.91 Å, where O had 1 Ta at 1.99 Å, 1 Y at 2.24 Å and 2 Ba at 2.99 Å. At a charge of 0 the defect has the trapped electron. 70% of its orbital is on one Ta. The Ta's 5 bonds to O, of 1.88 to 1.98 Å, lengthen by between 0.01 and 0.10 Å, and its bond to F, of 2.22 Å, hardly changes.", "Formation energy, not settled: −0.81 eV with the Fermi level in mid-gap (−3.29 eV at the valence-band top and 1.34 eV at the conduction-band bottom), under the conditions of growth that favour the defect most, with chemical potentials, counted from the elements at 0 K, of −5.33 eV for F and −4.73 eV for O, in equilibrium with elemental Ta, solid Y₂O₃ from the Materials Project, solid BaF₂ from the Materials Project and solid Y₃TaO₇ from the Materials Project. Where the energy is below zero, the defect would form until it had moved the Fermi level.", "At a charge of 0 the defect can capture a hole from the valence-band top, which frees 4.63 eV. Its luminescence isn't settled, since its levels aren't, so these numbers are only for information. The atoms then move, by 2.3 amu^½ Å in mass-weighted distance, and give 0.96 eV to phonons, so the emission peaks at 3.67 eV. Of that relaxation, 0.38 eV is the correction for the cell's size, mostly for the ions' polarisation beyond it. The motion and its forces are only those within the cell. By the forces that set off that motion, the phonons' mean energy is 80 meV, and so the Huang–Rhys factor is 12. That makes the band 0.65 eV wide at half its height in the cold, and 0.68 eV at 300 K. The two states' parabolas cross 3.5 eV up, which is the classical barrier to capture without light. Any error in HSE06's gap passes into these energies.", "At a charge of −1 the extra electrons spread widely from each of the search's usual starting structures that settled in PBEsol, whose conduction band lies too low. So three distorted starting structures were relaxed again at a k-point where that band lies 0.12 eV higher. None gave a settled structure with those electrons localised in the gap. A DX centre isn't ruled out.", "Another form of this crystal is 1 meV per atom lower, so this one may be unstable to a distortion that this supercell can't hold."], "on_the_method": {"known_error": "Twenty donors' levels were 0.15 eV from measured ones on average, but the seven deeper than 0.1 eV were 0.4 off and the worst 1.4; formation energies were 0.5 eV off for Schottky and Frenkel pairs, nearly all in halides, and a like calculation of neutral oxygen vacancies was 0.8 eV off."}}, "run_times": {"this_property": ["Our DFT code, HSE06 single point (10 atoms, 4×4×4 k-mesh): 15 s on 16 vCPUs (AMD EPYC).", "Our DFT code, r²SCAN single point with band energies (10 atoms, 5×5×5 k-mesh, bands at 4 k-points): 6 s on 4 vCPUs (AMD EPYC).", "Our DFT code, r²SCAN DFPT Γ-point phonons, permittivity and Born charges with their ground state (10 atoms, 4×4×4 k-mesh, further k-points of its own for the field's response): 40 s on 4 vCPUs (Intel Xeon).", "pydefect, finite-size charge corrections, 13 runs: 2 to 3 s each on 4 vCPUs, summing to 28 s.", "Its runs, timed or not, include those on the perfect crystal, and any on an element, but not those behind its hull of competing phases."]}}